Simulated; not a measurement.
{"material": "amorphous W₇₄Ni₂₆", "nominal_atomic_percent": {"Ni": 26.0, "W": 74.0}, "how_its_cells_were_made": "The learned potential PET-MAD-S 1.6 cooled 6 melts of about 100 atoms (starting temperature 2700 to 3100 K) at 22 to 65 K/ps, with its pressure corrected to DFT's, to 45% of their starting temperature, and then to 300 K in a few ps. VASP, in r²SCAN at one k-point, without spin, then relaxed each glass's atoms and volume at 0 K. So fast a quench leaves more disorder than a real glass has, and the composition may really crystallise or unmix.", "cell": "Number 5 of 6. One cell's values scatter about the glass's.", "atoms_in_the_cell": {"Ni": 26, "W": 74}, "structure": {"method": "A learned potential's quench, relaxed in r²SCAN by VASP.", "cubic_cell_side_angstrom": 11.392, "positions_angstrom": {"Ni": [[9.22, 0.1, 3.5], [3.82, 9.28, 0.28], [0.31, 11.2, 6.92], [2.72, 10.98, 7.43], [7.42, 4.56, 1.53], [0.63, 6.23, 6.79], [5.83, 1.57, 10.09], [3.02, 0.97, 2.84], [9.4, 10.69, 6.41], [5.64, 3.55, 2.83], [6.07, 2.91, 5.15], [11.31, 8.42, 9.38], [9.12, 5.58, 10.71], [9.05, 5.48, 6.69], [10.45, 1.89, 2.28], [3.72, 2.81, 4.39], [1.56, 2.05, 1.29], [9.26, 1.57, 7.23], [9.38, 7.58, 0.67], [8.42, 3.28, 5.81], [1.75, 8.61, 10.82], [7.45, 0.14, 7.61], [4.27, 1.3, 8.06], [5.16, 10.33, 7.85], [9.35, 9.63, 2.22], [5.55, 8.41, 1.53]], "W": [[6.78, 2.12, 0.88], [9.65, 5.53, 1.96], [6.6, 2.37, 7.65], [2.05, 1.89, 10.01], [0.31, 11.2, 2.46], [3.16, 4.23, 2.39], [1.36, 7.76, 4.94], [8.53, 9.17, 4.68], [10.62, 1.38, 5.1], [8.14, 2.45, 3.18], [3.6, 9.14, 5.82], [4.32, 3.35, 9.35], [9.92, 8.06, 6.96], [5.68, 8.08, 4.15], [5.09, 4.31, 0.37], [10.84, 7.95, 2.69], [3.52, 6.79, 0.39], [4.03, 3.6, 6.73], [7.66, 9.28, 0.51], [7.89, 7.42, 2.72], [1.87, 4.73, 5.08], [2.23, 11.09, 0.67], [5.64, 8.52, 9.99], [6.82, 6.6, 11.37], [8.79, 0.31, 0.86], [3.15, 6.45, 6.81], [9.87, 10.72, 8.97], [10.97, 9.7, 0.24], [4.82, 5.16, 4.75], [8.95, 3.77, 8.44], [1.84, 4.16, 8.13], [11.33, 1.74, 8.47], [3.95, 10.07, 3.09], [1.15, 10.71, 9.41], [2.36, 4.43, 11.1], [6.91, 10.31, 2.84], [0.13, 3.93, 1.35], [8.91, 8.33, 9.79], [5.49, 11.05, 0.74], [10.3, 3.97, 3.95], [9.2, 3.22, 0.27], [0.26, 6.63, 0.09], [10.28, 6.46, 4.77], [1.77, 6.56, 9.26], [4.6, 5.92, 9.33], [1.86, 8.59, 1.89], [1.87, 1.96, 6.44], [6.96, 4.09, 10.03], [1.96, 11.0, 4.86], [5.48, 6.05, 2.32], [3.36, 7.04, 3.47], [1.21, 2.51, 3.8], [6.1, 10.26, 5.49], [3.91, 1.97, 0.6], [7.56, 6.49, 8.67], [1.18, 8.88, 7.23], [4.3, 0.68, 5.67], [6.98, 10.75, 9.9], [3.88, 11.17, 9.95], [11.12, 1.07, 11.19], [6.29, 4.86, 7.15], [7.5, 7.07, 5.74], [11.07, 9.8, 4.7], [1.17, 5.88, 2.64], [10.5, 6.13, 8.69], [7.57, 4.96, 4.15], [7.65, 0.9, 5.24], [5.39, 7.71, 7.19], [3.35, 8.72, 8.79], [7.52, 9.14, 7.69], [11.27, 3.97, 9.94], [11.02, 3.79, 6.5], [8.55, 1.53, 9.83], [5.51, 1.12, 3.33]]}}, "density": {"method": "The volume that VASP's r²SCAN gave after the learned potential's quench.", "known_error": "Against 31 measured amorphous metals it was 3% high on average, and its root-mean-square error in a change was 9%.", "g_per_cm3": 17.0}, "resistivity": {"method": "Calculated by the Kubo–Greenwood formula, in r²SCAN without spin, by our plane-wave PAW DFT code, at 500 eV on a shifted 3×3×3 mesh. The formula's delta function is broadened to a half-width of 0.1 eV at 1/e of its height. The conductivity is averaged over the axes. The structure is VASP's relaxed one, with no thermal motion, so the temperature enters only by the Fermi function. Spin–orbit coupling, localisation beyond the cell, and a real sample's impurities, voids and surfaces are left out.", "known_error": "It narrowly missed our bar on 93 measured amorphous metals with under 40% of Mn, Fe and Co. It was about 10% low on average, and the root-mean-square error of the logarithm was 26% (32% among films), against 53% for one constant. By a split made afterwards, the 71 that are based on transition metals give 21% against 28%, with 83% of clearly different pairs in the right order, where our bar is 85%. All ten that measure over 300 µΩ cm came out at 0.4 to 0.7 of that. Only one of the 93 held nitrogen, and none was a boride or phosphide of an early transition metal.", "at_300_k_microohm_cm": 132.0, "at_other_broadenings_microohm_cm": {"0.05 eV": 136.0, "0.2 eV": 132.0, "0.4 eV": 131.0}, "notes_on_the_results": {"cautions": ["Among the checked alloys that were calculated at 100 to 200 µΩ cm, one constant did as well as this method (22%), so a small difference from another such alloy may not be real."]}}, "density_of_states": {"method": "Our sums over the same levels, in r²SCAN without spin, by our plane-wave PAW DFT code, each broadened by exp(−x²/s²) with s = 0.15 eV, and counting both spins.", "known_error": "It wasn't checked against measurements. A measured Sommerfeld coefficient is larger than the bare one, by the electrons' coupling to vibrations and spins.", "at_the_fermi_level_per_ev_and_atom": 0.77}, "run_times": ["r²SCAN ground state and Kubo–Greenwood sums in our DFT code (100 atoms): 284 s on 16 vCPUs (AMD EPYC)."]}